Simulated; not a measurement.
{"material": "amorphous Zr₄₂Hf₂₆Si₁₉La₁₃ oxide", "family": "amorphous high-κ oxides", "design": {"base": "Zr", "second": "La", "second_percent": 13, "third": "Hf", "third_percent": 26, "fourth": "Si", "fourth_percent": 19, "nitrogen": 0}, "nominal_atomic_percent": {"Hf": 8.86, "La": 4.43, "O": 65.93, "Si": 6.47, "Zr": 14.31}, "method": "One cell of this glass, which learned potentials quenched from the melt and DFT then relaxed. One cell's values scatter about the glass's. Springs kept the hot anions from pairing. So fast a quench leaves more disorder than a real glass has, and the composition may really crystallise or unmix. VASP then calculated the cells in r²SCAN+rVV10 at one k-point, without spin. A cell counts as relaxed if no force is over 0.15 eV/Å. A learned potential proposes how the ions follow a strain or a field, and directions in which it slides are pinned. That can leave one cell's modulus a fifth too high. The moduli are Voigt's averages, an upper bound. Neighbours are counted within 1.32 times the cation's usual distance to its three nearest anions, and their means are over the cations. The mean bond length averages each kind of bond's median. The formation energy is from the elements' crystals and molecules, whose runs had their own cutoff and k-meshes, with no correction. The electrons' responses are plain r²SCAN's. The spectrum is of independent electrons on a finer mesh, with the empty bands raised by HSE06's shift. Tauc's line is fitted where α is 30,000 to 200,000 per cm, and no gap is given where it ends well below the cells' lowest transitions. The index is at 633 nm, from ε∞ in a finite field, with that spectrum's dispersion.", "check_against_measurements": {"summary": "Against measurements on dense films and bulk glasses of oxides and oxynitrides, this method's mean error, and its root-mean-square error in a change, were: density 1% low and 5% (45 cases); Young's modulus 18% low and 21% (29 cases); index 1% high and 3% (34 cases); dielectric constant κ 3% low and 37% (76 cases); Tauc gap 13% low and 23% (31 cases, and 1 with no value). Over amorphous materials of all sorts, they were 1% high and 2% for 50 bond lengths, and 1% high and 13% for 53 coordination numbers. No formation energy or thermal conductivity was compared.", "properties": {"density": {"bar": "met", "least_change_taken_as_resolved": "12%"}, "Young's modulus": {"bar": "missed, with an error in a change of 21% (23% among films), against a bar of 11% and 64% for predicting no change", "least_change_taken_as_resolved": "26%"}, "refractive index": {"bar": "missed, with an error in a change of 4.1% among films, against a bar of 3.5% and 19% for predicting no change", "least_change_taken_as_resolved": "7%"}, "dielectric constant κ": {"bar": "missed, with an error in a change of 37% (45% among films), against a bar of 15% and 90% for predicting no change", "least_change_taken_as_resolved": "57%"}, "Tauc gap": {"bar": "missed, with an error in a change of 23%, against a bar of 9% and 39% for predicting no change", "least_change_taken_as_resolved": "26%"}, "mean bond length": {"bar": "missed, with an error in a change of 2.7% among films, against a bar of 2% and 22% for predicting no change", "least_change_taken_as_resolved": "4%"}, "mean coordination number": {"bar": "missed, with an error in a change of 13% (15% among films), against a bar of 10% and 69% for predicting no change", "least_change_taken_as_resolved": "17%"}}}, "known_limit": "In the comparison with measurements, five of nine films with much La or Zr had a calculated κ of 1.6 to 1.8 times the measured one, though two of LaLuO₃ had a third too little. So a rise in κ that comes from adding either may not be real.", "atoms_in_the_cell": {"Hf": 9, "La": 6, "O": 67, "Si": 6, "Zr": 14}, "density_g_per_cm3": 6.077, "youngs_modulus_gpa": 110.076, "mean_coordination": 6.057, "mean_bond_length_angstrom": 2.152, "formation_energy_ev_per_atom": -3.571, "static_dielectric_constant": 17.561, "refractive_index": 2.013, "tauc_gap_ev": 5.45, "bulk_modulus_gpa": 100.652, "shear_modulus_gpa": 41.767, "electronic_dielectric_constant": 3.936, "hse06_gap_between_levels_at_gamma_ev": 5.146, "failures": [], "structure_from_the_learned_potential": {"cubic_cell_side_angstrom": 11.079, "positions_angstrom": {"Hf": [[8.299, 7.968, 6.817], [6.892, 9.001, 2.36], [8.858, 1.222, 4.227], [2.205, 5.25, 4.937], [6.46, 10.098, 8.965], [0.698, 3.604, 7.113], [1.733, 8.765, 0.883], [10.119, 4.116, 3.531], [0.562, 0.879, 1.92]], "La": [[2.853, 0.063, 7.168], [2.699, 5.627, 10.016], [0.875, 1.585, 9.824], [5.943, 5.034, 1.317], [5.686, 3.103, 5.278], [8.381, 6.92, 10.709]], "O": [[7.797, 8.915, 9.863], [2.527, 9.708, 2.822], [2.276, 8.765, 7.413], [7.746, 9.432, 4.214], [2.118, 4.941, 6.904], [10.286, 2.344, 2.646], [5.573, 0.799, 9.432], [8.758, 6.943, 5.186], [1.589, 10.833, 5.189], [1.751, 2.062, 7.468], [7.813, 1.393, 2.531], [3.392, 3.878, 4.344], [4.41, 6.585, 8.096], [4.481, 0.817, 5.512], [9.947, 8.854, 7.549], [8.889, 9.028, 1.704], [1.489, 2.398, 0.891], [6.983, 10.496, 0.86], [5.108, 9.875, 7.366], [0.336, 10.683, 8.536], [4.058, 9.415, 5.046], [10.051, 0.209, 5.72], [9.109, 2.928, 10.119], [4.649, 6.423, 10.71], [10.464, 6.105, 3.097], [0.301, 8.0, 2.102], [0.342, 4.159, 5.198], [1.181, 4.585, 2.783], [10.418, 8.808, 10.435], [7.625, 9.966, 7.11], [3.783, 8.297, 1.237], [5.497, 10.491, 3.172], [1.994, 1.441, 3.238], [0.31, 6.522, 8.618], [2.007, 6.778, 3.466], [8.694, 4.289, 1.96], [8.38, 0.176, 9.307], [4.258, 0.576, 0.656], [10.033, 5.458, 10.627], [8.868, 3.104, 4.744], [2.095, 8.155, 10.09], [0.837, 4.052, 9.255], [5.512, 7.669, 3.341], [9.778, 4.449, 8.057], [1.183, 10.63, 0.579], [6.272, 7.863, 6.093], [6.691, 4.824, 9.857], [5.219, 3.759, 7.805], [7.876, 7.028, 2.78], [3.819, 4.383, 1.207], [5.052, 9.039, 9.97], [2.884, 0.413, 9.487], [7.601, 2.723, 7.948], [10.809, 8.847, 4.853], [4.122, 2.705, 10.077], [7.142, 0.946, 5.235], [6.339, 7.711, 0.816], [3.621, 6.798, 5.282], [1.566, 6.354, 0.848], [10.545, 10.953, 3.38], [9.968, 0.854, 0.54], [6.651, 5.143, 6.075], [7.848, 6.738, 8.272], [6.649, 2.598, 0.518], [6.107, 4.756, 3.574], [10.176, 1.975, 7.886], [4.567, 1.941, 2.968]], "Si": [[0.886, 6.31, 2.32], [0.087, 10.405, 4.814], [4.114, 1.089, 10.232], [10.719, 5.198, 9.244], [4.896, 7.954, 0.063], [9.06, 2.985, 8.512]], "Zr": [[5.914, 0.976, 1.73], [0.628, 8.569, 8.768], [3.591, 8.111, 3.534], [3.477, 0.212, 3.829], [9.03, 10.161, 11.052], [2.781, 3.23, 2.359], [9.647, 8.007, 3.397], [6.101, 2.935, 9.403], [6.145, 10.247, 5.435], [8.721, 2.578, 1.019], [6.792, 6.446, 4.465], [9.577, 10.909, 7.713], [6.118, 5.593, 7.933], [4.051, 8.049, 6.825]]}}, "structure_relaxed_by_dft": {"cubic_cell_side_angstrom": 11.065, "positions_angstrom": {"Hf": [[8.278, 7.93, 6.783], [6.888, 9.0, 2.316], [8.696, 0.941, 4.206], [2.13, 5.282, 4.915], [6.43, 10.062, 8.931], [0.658, 3.663, 7.151], [1.772, 8.965, 0.93], [10.083, 4.073, 3.563], [0.607, 1.151, 1.858]], "La": [[2.803, 0.049, 7.187], [2.934, 4.895, 10.334], [0.91, 1.499, 9.777], [6.147, 5.186, 1.386], [5.735, 3.133, 5.484], [8.743, 7.148, 10.675]], "O": [[7.734, 8.966, 9.948], [2.516, 9.71, 2.819], [2.201, 8.681, 7.429], [7.847, 9.645, 4.084], [1.966, 5.091, 6.928], [10.438, 2.71, 2.223], [5.622, 0.798, 9.45], [8.797, 6.978, 5.107], [1.608, 10.88, 5.156], [1.763, 2.125, 7.502], [8.012, 1.399, 2.389], [3.396, 3.895, 4.52], [4.446, 6.626, 8.039], [4.411, 0.8, 5.566], [9.974, 8.749, 7.457], [8.913, 9.004, 1.623], [1.773, 2.507, 0.824], [6.965, 10.532, 0.894], [5.063, 9.838, 7.347], [0.424, 10.606, 8.44], [4.021, 9.398, 5.022], [10.018, 0.061, 5.682], [8.462, 2.707, 9.839], [4.592, 6.386, 10.655], [10.489, 6.039, 3.001], [0.346, 7.832, 1.808], [0.236, 4.207, 5.264], [1.275, 4.515, 2.98], [10.299, 9.056, 10.346], [7.631, 9.907, 7.08], [3.786, 8.292, 1.214], [5.49, 10.468, 3.193], [2.022, 1.49, 3.233], [10.77, 6.533, 9.195], [2.068, 6.736, 3.264], [8.461, 4.316, 2.203], [8.347, 0.151, 9.212], [4.359, 0.615, 0.729], [9.688, 4.749, 10.848], [8.996, 2.808, 4.678], [1.966, 8.235, 10.188], [0.781, 4.016, 9.312], [5.53, 7.659, 3.305], [9.712, 4.342, 8.128], [1.157, 10.784, 0.581], [6.295, 7.97, 5.937], [6.701, 4.822, 9.917], [5.225, 3.788, 7.901], [7.854, 7.044, 2.743], [4.008, 4.395, 1.365], [5.007, 9.027, 9.929], [2.96, 0.442, 9.52], [7.488, 2.721, 7.571], [10.924, 8.873, 4.562], [4.222, 2.734, 10.13], [7.008, 0.934, 5.236], [6.35, 7.702, 0.752], [3.534, 6.823, 5.227], [1.384, 5.758, 0.702], [10.606, 0.106, 3.325], [10.007, 1.085, 0.343], [6.709, 5.269, 6.187], [7.805, 6.838, 8.327], [6.637, 2.695, 0.609], [6.062, 4.765, 3.687], [10.122, 1.886, 7.849], [4.621, 1.946, 3.08]], "Si": [[0.926, 6.147, 2.19], [0.131, 10.447, 4.702], [4.191, 1.11, 10.285], [10.53, 4.967, 9.504], [4.875, 7.907, 0.013], [8.906, 2.869, 8.289]], "Zr": [[6.008, 1.092, 1.814], [0.606, 8.484, 8.801], [3.601, 8.087, 3.482], [3.486, 0.217, 3.855], [8.929, 10.38, 0.005], [2.945, 3.244, 2.521], [9.684, 7.927, 3.272], [6.282, 2.905, 9.425], [6.075, 10.193, 5.418], [8.782, 2.883, 0.871], [6.79, 6.434, 4.482], [9.603, 10.795, 7.68], [6.114, 5.623, 8.079], [3.982, 8.031, 6.804]]}}, "run_times": ["melt and quench on the learned potential PET-MAD-S 1.6 (with VASP's single points, to correct its pressure), 6 runs (100 to 103 atoms): 7,003 to 9,142 s each on 4 vCPUs (AMD EPYC).", "r²SCAN+rVV10 relaxation in VASP, 6 runs (100 to 103 atoms): 448 to 2,792 s each on 16 vCPUs (AMD EPYC, Intel Xeon).", "r²SCAN response to a field in VASP, 4 runs (100 to 103 atoms): 1,283 to 2,104 s each on 16 vCPUs (AMD EPYC, Intel Xeon).", "r²SCAN+rVV10 force constants in VASP, 4 runs (100 to 103 atoms): 754 to 2,644 s each on 16 vCPUs (AMD EPYC).", "r²SCAN+rVV10 elastic constants in VASP, with no result: 1,578 s on 16 vCPUs (Intel Xeon).", "HSE06 levels in VASP, 4 runs (100 to 103 atoms): 241 to 518 s each on 16 vCPUs (AMD EPYC, Intel Xeon).", "r²SCAN optical spectrum in VASP, 4 runs (100 to 103 atoms): 737 to 1,123 s each on 16 vCPUs (AMD EPYC, Intel Xeon).", "r²SCAN+rVV10 elastic constants in VASP, 5 runs (100 to 103 atoms): 830 to 1,688 s each on 16 vCPUs (AMD EPYC, Intel Xeon)."]}